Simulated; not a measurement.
{"formula": "CuHBS3O12", "space_group": "P-1", "property": "relaxed structure and formation energy", "method": {"name": "r²SCAN+U (U = 3 eV on Cu)", "program": "dft", "known_error": "On oxides, oxysalts and halides of mono- and divalent Cu in our tests, each left out of the fit of its elements' energies, it missed measured formation enthalpies by 0.02 eV per atom on average. Its competing phases and elements may have used any of our builds. Put on one zero, their energies agreed within 0.13 meV per atom in nine of ten, but about one magnetic run in fifty ended in another state."}, "notes": ["The hull is built from a list of measured and predicted phases of these elements, in the same method. Most of those were relaxed by a learned potential and then loosely by DFT, which in a few left the potential's cell as it was.", "The energies of the metals with a U, and of O₂, F₂ and Cl₂, each have a shift that is fitted to measured formation enthalpies.", "A label such as Cu1 counts that element's sites, in the structure's order.", "Our list of phases has no other structure of this formula, so none was compared.", "In our tests on ten oxides and oxychlorides of divalent Cu, the gap in r²SCAN with a U missed measured ones by 0.4 eV on average, and was from 1.0 too narrow to 0.4 too wide.", "r²SCAN+U can choose the wrong magnetic order, or give one to a crystal that really has none."], "caution": "Some of these results are doubtful; see the notes after them.", "values": {"formation_energy_eV_per_atom": -1.509, "energy_above_hull_meV_per_atom": 0, "band_gap_eV": 2.51, "gap_is_direct": false, "least_direct_gap_eV": 2.56, "density_g_per_cm3": 2.91, "volume_Å3_per_atom": 11.53, "magnetic_order": "ferrimagnetic", "kind_of_order_is_decided_in_this_method": true, "net_moment_μB_per_formula_unit": 0.0, "dimensions_of_bonding": 3, "is_polar": false, "nearest_neighbours_Å": {"H–O": 1.02, "S–O": 1.43, "B–O": 1.45, "Cu–O": 1.94}, "neighbours": {"Cu1 and Cu2": "6 O (4 at 1.94 to 1.95 and 2 at 2.47 to 2.50 Å)", "H": "1 O at 1.02 Å, facing 1 O at 1.57 Å (O–H···O 177°)", "B": "4 O (1 at 1.45, 1 at 1.47 and 2 at 1.48 Å)", "S1, S2 and S3": "4 O at 1.43 to 1.55 Å", "O1, O2, O3 and O5": "1 S at 1.45 to 1.47 Å and 1 Cu at 1.94 to 1.95 Å (S–O–Cu 130 to 141°)", "O4": "1 S at 1.44 Å", "O6, O7, O9 and O10": "1 B at 1.45 to 1.48 Å and 1 S at 1.52 to 1.55 Å (B–O–S 125 to 136°)", "O8 and O12": "1 S at 1.43 Å and 1 Cu at 2.47 to 2.50 Å (S–O–Cu 142 to 168°)", "O11": "1 H at 1.02 Å and 1 S at 1.53 Å"}, "lowest_mixture_of_other_formulas": [{"formula": "CuB2S4O16", "space_group": "P-1", "share_of_atoms": 0.639, "formation_energy_eV_per_atom": -1.622}, {"formula": "Cu(HSO4)2", "space_group": "P2_1/c", "share_of_atoms": 0.361, "formation_energy_eV_per_atom": -1.304, "structure_is_by_analogy": true}], "energy_above_that_mixture_meV_per_atom": -2}, "structure": {"cell": {"a": 5.34, "b": 7.106, "c": 11.326, "alpha": 80.89, "beta": 80.33, "gamma": 81.44}, "sites": [["Cu", "1a", 0, 0, 0], ["Cu", "1g", 0, 0.5, 0.5], ["H", "2i", 0.4069, 0.0239, 0.3404], ["B", "2i", 0.4866, 0.5213, 0.1766], ["S", "2i", 0.1096, 0.8, 0.2635], ["S", "2i", 0.3237, 0.2989, 0.0446], ["S", "2i", 0.4723, 0.7228, 0.6191], ["O", "2i", 0.016, 0.1635, 0.845], ["O", "2i", 0.0451, 0.3248, 0.647], ["O", "2i", 0.0923, 0.2072, 0.0702], ["O", "2i", 0.157, 0.9709, 0.3054], ["O", "2i", 0.2529, 0.3353, 0.4045], ["O", "2i", 0.2812, 0.4361, 0.1396], ["O", "2i", 0.3111, 0.4329, 0.926], ["O", "2i", 0.3196, 0.6986, 0.5321], ["O", "2i", 0.3668, 0.6181, 0.742], ["O", "2i", 0.3813, 0.6905, 0.2329], ["O", "2i", 0.4353, 0.9347, 0.6368], ["O", "2i", 0.4378, 0.8225, 0.9552]], "relaxed_in": "r²SCAN+U (U = 3 eV on Cu)", "before_relaxation": {"source": "a calculated one from the Open Quantum Materials Database", "space_group": "P-1", "cell": {"a": 5.299, "b": 7.075, "c": 11.254, "alpha": 81.09, "beta": 80.07, "gamma": 80.71}, "sites": [["Cu", "1a", 0, 0, 0], ["Cu", "1g", 0, 0.5, 0.5], ["H", "2i", 0.4322, 0.015, 0.3347], ["B", "2i", 0.49, 0.5205, 0.1763], ["S", "2i", 0.1106, 0.8037, 0.2642], ["S", "2i", 0.3231, 0.2979, 0.045], ["S", "2i", 0.4622, 0.7238, 0.6198], ["O", "2i", 0.0196, 0.161, 0.8443], ["O", "2i", 0.0473, 0.3243, 0.6473], ["O", "2i", 0.0905, 0.2071, 0.0708], ["O", "2i", 0.1575, 0.9737, 0.3081], ["O", "2i", 0.2582, 0.3363, 0.4047], ["O", "2i", 0.2795, 0.4369, 0.141], ["O", "2i", 0.3069, 0.4347, 0.9265], ["O", "2i", 0.3067, 0.7014, 0.5333], ["O", "2i", 0.358, 0.619, 0.744], ["O", "2i", 0.3856, 0.6919, 0.2335], ["O", "2i", 0.4179, 0.9379, 0.6382], ["O", "2i", 0.4325, 0.8243, 0.9561]]}}, "notes_on_the_results": {"notes": ["DFT reaches this structure both by itself and after a learned potential has taken the relaxation's first steps. No distortion of lower symmetry was looked for, except any that an order of spins or orbitals brings, so the crystal may be unstable against one.", "Its formula gives only the ratio of its atoms. Judged by their distances, some form H2B2S6O24 groups.", "Through its 6 O, each Cu shares corners with 6 S. Through its 4 O, B shares corners with 4 S. Through their 4 O, S1 and S3 each share corners with 2 Cu and 1 B. Through its 4 O, S2 shares corners with 2 Cu and 2 B.", "The formation energy is relative to Cu's fitted energy, H₂ molecules, α-rhombohedral B, orthorhombic S₈ and O₂'s fitted energy.", "Its opposed Cu moments are equal, as in an antiferromagnet, and it counts as ferrimagnetic only because no symmetry relates their sites.", "Occupations of the d shells' natural orbitals, out of 1 for each spin, with U = 3 eV on Cu: Cu1, majority 1.00 × 2, 0.99 × 3 and minority 1.00 × 2, 0.99 × 2, 0.26; Cu2, majority 1.00 × 2, 0.99 × 3 and minority 1.00 × 2, 0.99 × 2, 0.25.", "The electrons with a U may settle in several states, and this is the lowest that a search found in this cell.", "The band gap runs from the top of the valence bands at the zone-boundary point k = (0.5, 0, 0) in the spin of the positive moments to the bottom of the conduction bands at the zone-boundary point k = (0, 0, 0.5) in the other. The least direct gap within one spin lies at the zone-boundary point k = (0.5, 0, 0). Here k is in the reciprocal axes of the conventional cell."]}, "run_times": {"relaxation_and_ground_state": ["The learned potential PET-MAD, first guess at the structure, which DFT may not use (36 atoms): 25 s on 4 vCPUs (AMD EPYC).", "r²SCAN+U single point, 27 runs: from 7 s (36 atoms, 24 k-points, spin-polarised, light settings) to 74 s (36 atoms, 112 k-points, spin-polarised) on 16 vCPUs, summing to 12 min.", "r²SCAN+U search for the lowest filling of the orbitals, 3 runs (36 atoms, 8 k-points, spin-polarised, light settings): 33 to 85 s each on 4 vCPUs (Intel Xeon), summing to 3.3 min.", "r²SCAN+U relaxation, 2 runs (36 atoms, spin-polarised, 8 steps): 24 s (16 k-points) and 88 s (24 k-points) on 16 vCPUs (Intel Xeon).", "r²SCAN+U single point with band energies, 2 runs (36 atoms, 120 k-points, spin-polarised): 1.9 min (bands at 75 k-points) and 1.9 min (bands at 109 k-points) on 16 vCPUs (Intel Xeon).", "Together these used 4.9 vCPU-hours."]}}